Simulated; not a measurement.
{"formula": "La2NiRuB2N2", "space_group": "P-4m2", "property": "orbital make-up of the electronic states", "method": {"name": "r²SCAN, with Löwdin's projections of the states", "program": "our DFT code", "known_error": "In our tests on 61 crystals, our DFT code and VASP agreed within 0.05 eV on a centre and 1 point on a share nine times in ten, but another choice of orbitals often changes a share by 10 to 60% of itself, and typically moves a centre by 0.1 eV, or by 0.3 for an early metal's d and 0.7 for a metal's p."}, "notes": ["Our DFT code projects the states on free atoms' orbitals, made orthogonal by Löwdin's method, and our own script averages over energy, so counts and shares are approximate.", "A shell's centre is the mean energy of the middle 80% of its filled states, over all its element's atoms, and its marks are the means around their 10% and 90% points. Its count includes its share of the bonds, so a formally empty shell has one too.", "What a shell has below the lowest energy that is counted, as in the 2s bands of N, O and F, is left out, so its count can be short.", "Energies are from the Fermi level, and states are counted down to −12 eV. A shell may have gaps between its marks, so its centre is a mean and needn't be a level. Weight in a distant band can pull a mark far out, and the centre too.", "Densities of states are of both spins, and are converged to about 5%, except beside narrow peaks and in dips. Those at the Fermi level are averaged over about 0.1 eV, so beside a steep edge they take in its tail.", "The rest of the states lies in shells that aren't named, such as most elements' outer s, or in no orbital, as between the atoms. Most metals' empty p shells aren't projected on, so their neighbours' counts and shares take in part of that weight.", "The d shell of La is wide enough to take in part of the neighbours' states, so its weight in the filled states and at the Fermi level can be too high.", "The f shell of La is empty in the free atom, so its count is mixed in from other states, and its weight in the filled states and at the Fermi level depends much on the projection."], "structure": {"cell": {"a": 3.767, "c": 7.587}, "sites": [["La", "2g", 0, 0.5, 0.3255], ["Ni", "1a", 0, 0, 0], ["Ru", "1b", 0.5, 0.5, 0], ["B", "2g", 0, 0.5, 0.8552], ["N", "2g", 0, 0.5, 0.6598]], "relaxed_in": "r²SCAN", "starting_structure": "a calculated one from the Open Quantum Materials Database"}, "values": {"filled_shells": {"La 5d": {"electrons_per_atom": 1.6, "centre_eV": -3.33, "lower_mark_eV": -6.5, "upper_mark_eV": -0.8}, "La 4f": {"electrons_per_atom": 0.2, "centre_eV": -2.56, "lower_mark_eV": -5.7, "upper_mark_eV": -0.8}, "Ni 3d": {"electrons_per_atom": 8.8, "centre_eV": -2.05, "lower_mark_eV": -3.9, "upper_mark_eV": -1.0}, "Ru 4d": {"electrons_per_atom": 7.3, "centre_eV": -2.53, "lower_mark_eV": -5.6, "upper_mark_eV": -0.9}, "B 2p": {"electrons_per_atom": 2.1, "centre_eV": -4.19, "lower_mark_eV": -6.1, "upper_mark_eV": -1.2}, "N 2p": {"electrons_per_atom": 3.9, "centre_eV": -3.83, "lower_mark_eV": -6.2, "upper_mark_eV": -1.6}}, "states_at_the_fermi_level_per_eV_per_atom": 0.25, "mean_states_per_eV_per_atom_in_ranges_from_the_fermi_level": {"−1.5 to 0 eV": 0.55, "−0.3 to 0 eV": 0.24, "0 to 0.3 eV": 0.24, "0 to 1.5 eV": 0.34}, "shares_at_the_fermi_level_percent": {"La 5d": 28, "B 2p": 24, "Ru 4d": 17, "Ni 3d": 10, "N 2p": 8, "La 4f": 4, "the rest": 9}, "states_at_the_fermi_level_per_eV_per_atom_of_its_element": {"La 5d": 0.28, "La 4f": 0.042, "Ni 3d": 0.19, "Ru 4d": 0.34, "B 2p": 0.24, "N 2p": 0.077}}, "ground_state": {"method": "r²SCAN", "program": "our DFT code", "energy_above_hull_meV_per_atom": 0, "magnetic_order": "none"}, "notes_on_the_results": {"notes": ["Within 1.5 eV of the Fermi level the density of states, per eV and atom and averaged over about 0.1 eV, is highest (1.08) at −1.45 eV. It stays above half of that from −2.83 to −0.78 eV, which reaches beyond those 1.5 eV. Within 1.5 eV of the Fermi level it is lowest (0.19) at +0.35 eV."]}, "run_times": {"this_property": ["Our DFT code, r²SCAN single point with density of states (8 atoms, 500 k-points, 2,601-point k-mesh for the density of states): 56 s on 4 vCPUs (AMD EPYC)."]}}